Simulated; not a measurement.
{"formula": "TlICl", "space_group": "I4/mmm", "property": "orbital make-up of the electronic states", "method": {"name": "r²SCAN+rVV10, with Löwdin's projections of the states", "program": "our DFT code", "known_error": "In our tests on 61 crystals, our DFT code and VASP agreed within 0.05 eV on a centre and 1 point on a share nine times in ten, but another choice of orbitals often changes a share by 10 to 60% of itself, and typically moves a centre by 0.1 eV, or by 0.3 for an early metal's d and 0.7 for a metal's p."}, "notes": ["Our DFT code projects the states on free atoms' orbitals, made orthogonal by Löwdin's method, and our own script averages over energy, so counts and shares are approximate.", "A shell's centre is the mean energy of the middle 80% of its filled states, over all its element's atoms, and its marks are the means around their 10% and 90% points. Its count includes its share of the bonds, so a formally empty shell has one too.", "Energies are from the valence-band top, and states are counted down to −17 eV. A shell may have gaps between its marks, so its centre is a mean and needn't be a level. Weight in a distant band can pull a mark far out, and the centre too.", "The shares of the highest filled and the lowest empty state are means over any states that are degenerate with them. Those within 0.3 eV can differ, since a flatter band nearby can outweigh that state.", "The rest of the states lies in shells that aren't named, such as most elements' outer s, or in no orbital, as between the atoms.", "These states are calculated without spin–orbit coupling, which would split I 5p and Tl 6p.", "The remaining notes are on the crystal's structure and ground state.", "The gap of a halide in r²SCAN+rVV10 is typically 25 to 35% too narrow, by our tests.", "With spin–orbit coupling a gap in r²SCAN+rVV10 is usually too narrow, so it needn't be nearer the real one than the gap without."], "structure": {"cell": {"a": 4.382, "c": 22.303}, "sites": [["Tl", "4e", 0, 0, 0.1652], ["I", "4e", 0, 0, 0.4383], ["Cl", "4e", 0, 0, 0.3014]], "relaxed_in": "r²SCAN+rVV10", "starting_structure": "a calculated one, made by putting other elements into a structure from the Materials Project or the Crystallography Open Database and relaxing it with the learned potential PET-OMat"}, "values": {"filled_shells": {"Tl 6s": {"electrons_per_atom": 1.9, "centre_eV": -3.48, "lower_mark_eV": -5.1, "upper_mark_eV": -0.7}, "Tl 6p": {"electrons_per_atom": 0.8, "centre_eV": null, "lower_mark_eV": null, "upper_mark_eV": -1.2}, "I 5p": {"electrons_per_atom": 4.9, "centre_eV": -1.84, "lower_mark_eV": -4.4, "upper_mark_eV": -0.3}, "Cl 3p": {"electrons_per_atom": 5.4, "centre_eV": -2.14, "lower_mark_eV": -4.3, "upper_mark_eV": -1.0}}, "shares_within_0.3_eV_of_the_valence_band_top_percent": {"I 5p": 87, "Cl 3p": 7, "Tl 6s": 4, "Tl 6p": 1, "the rest": 1}, "shares_within_0.3_eV_of_the_conduction_band_bottom_percent": {"I 5p": 72, "Cl 3p": 10, "Tl 6p": 10, "Tl 6s": 1, "the rest": 7}, "shares_of_the_highest_filled_state_percent": {"I 5p": 97, "Cl 3p": 2}, "shares_of_the_lowest_empty_state_percent": {"I 5p": 69, "Tl 6p": 14, "Cl 3p": 8, "Tl 6s": 1, "the rest": 8}}, "ground_state": {"method": "r²SCAN+rVV10", "program": "our DFT code", "energy_above_hull_meV_per_atom": 14, "magnetic_order": "none"}, "notes_on_the_results": {"notes": ["Part of Tl 6p lies far down, among the s bands, which pull its lower mark down to −14.5 eV, and can pull its centre too, which comes out at −4.72 eV, so neither is given as a value."]}, "run_times": {"this_property": ["Our DFT code, r²SCAN+rVV10 single point with density of states (6 atoms, 6×6×6 k-mesh, 13×13×13 k-mesh for the density of states): 37 s on 16 vCPUs (Intel Xeon)."]}}